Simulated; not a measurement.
{"formula": "ZrTi2Ni9", "space_group": "R-3m", "property": "plasma frequency and Fermi velocity", "method": {"name": "r²SCAN", "program": "The DFT code and BoltzTraP2 26.3.1", "known_error": "In our tests on 28 metals, its plasma frequencies missed the measured ones by 13% in the median and were mostly too high, most of all in the magnets Fe and FeSn, at 1.7 and 2.6 times the measured."}, "notes": ["BoltzTraP2 interpolated the bands from 165 irreducible k-points. The sums over the Fermi surface are at 300 K, without spin–orbit coupling. The plasma frequency is Drude's, unscreened. All electrons are taken to have one mean free path λ, which isn't calculated. Correlations that make electrons heavier are left out."], "structure": {"cell": {"a": 5.125, "c": 18.794}, "sites": [["Zr", "3a", 0, 0, 0], ["Ti", "6c", 0, 0, 0.2188], ["Ni", "9e", 0.5, 0, 0], ["Ni", "18h", 0.1587, 0.8413, 0.5545]], "relaxed_in": "r²SCAN", "starting_structure": "a calculated one from the Materials Project"}, "values": {"plasma_frequency_eV": 1.99, "rms_fermi_velocity_1e5_m_per_s": 2.73, "resistivity_times_mean_free_path_1e-16_ohm_m2": 47.3, "lowest_plasma_frequency_eV": 1.89, "highest_plasma_frequency_eV": 2.17, "resistivity_times_mean_free_path_along_best_axis_1e-16_ohm_m2": 31.9, "resistivity_times_mean_free_path_along_worst_axis_1e-16_ohm_m2": 62.4}, "ground_state": {"method": "r²SCAN", "program": "dft", "energy_above_hull_meV_per_atom": 21, "magnetic_order": "none"}, "notes_on_the_results": {"notes": ["The plasma frequency is 1.89 eV in the ab plane and 2.17 along c, with a root mean square of 1.99. On their own k-mesh, these sums have 0.24 states per eV and atom at the Fermi level.", "The resistivity times λ is 62.4 × 10⁻¹⁶ Ω m² in the ab plane and 31.9 along c, with a harmonic mean of 47.3."]}, "run_times": {"this_property": ["r²SCAN single point with band energies (12 atoms, 320 k-points, bands at 72 k-points): 22 s on 4 vCPUs (AMD EPYC).", "r²SCAN single point with band energies, 2 runs (12 atoms, 320 k-points): 9 s (bands at 165 k-points) and 11 s (bands at 320 k-points) on 16 vCPUs (AMD EPYC).", "BoltzTraP2, band interpolation and Boltzmann transport, 2 runs (12 atoms): 3 s (4 bands, 72 irreducible k-points) and 4 s (6 bands, 165 irreducible k-points) on 4 vCPUs (AMD EPYC).", "Together these used 7.3 vCPU-minutes."]}}